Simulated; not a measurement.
{"material": "amorphous Ge₂₉Si₂₄Sb₁₆Te₃₁", "nominal_atomic_percent": {"Ge": 29.0, "Sb": 16.0, "Si": 24.0, "Te": 31.0}, "how_its_cells_were_made": "A learned potential (a NEP) cooled 6 melts of about 100 atoms (starting temperature 1200 K) at 0.7 K/ps, under 0.3 GPa, and another, PET-MAD, annealed them. VASP, in r²SCAN+rVV10 without spin, then relaxed each glass's atoms and volume at 0 K. The melts were cooled under a load, which was chosen to bring six trial glasses near their measured densities. So fast a quench leaves more disorder than a real glass has, and the composition may really crystallise or unmix.", "cell": "Number 5 of 6. One cell's values scatter about the glass's.", "atoms_in_the_cell": {"Ge": 29, "Sb": 16, "Si": 24, "Te": 31}, "structure": {"method": "A learned potential's quench, last relaxed in r²SCAN+rVV10 by our DFT code.", "cubic_cell_side_angstrom": 14.252, "positions_angstrom": {"Ge": [[11.06, 8.56, 6.95], [3.91, 11.61, 3.3], [6.66, 1.62, 6.82], [0.35, 0.01, 7.26], [10.06, 14.21, 4.52], [2.69, 10.07, 7.86], [11.01, 11.22, 11.48], [9.46, 14.21, 13.48], [2.76, 3.69, 12.69], [1.09, 10.3, 9.74], [6.04, 13.5, 6.01], [10.55, 8.89, 10.93], [11.23, 4.74, 7.77], [2.81, 0.89, 0.97], [1.97, 9.9, 5.52], [4.05, 8.01, 8.58], [8.77, 12.45, 11.88], [2.61, 0.19, 8.38], [9.35, 11.75, 4.14], [0.57, 8.27, 3.71], [8.12, 0.53, 1.21], [6.39, 2.07, 0.56], [7.31, 5.71, 1.96], [4.14, 7.68, 3.04], [4.13, 1.29, 3.05], [3.52, 11.7, 0.86], [10.65, 3.56, 5.69], [0.49, 12.42, 12.83], [6.81, 6.59, 5.61]], "Sb": [[9.05, 8.44, 8.74], [4.15, 12.39, 7.65], [1.8, 7.38, 1.22], [1.21, 13.0, 1.09], [0.31, 4.01, 4.35], [1.84, 4.38, 10.29], [8.84, 5.3, 4.22], [5.94, 3.69, 11.15], [9.16, 5.59, 9.29], [5.31, 3.76, 2.32], [2.23, 1.09, 4.83], [13.47, 4.26, 11.42], [13.65, 1.83, 12.97], [7.25, 2.84, 4.23], [12.93, 11.56, 9.52], [1.67, 12.42, 4.49]], "Si": [[0.67, 0.13, 11.47], [7.67, 11.74, 5.97], [1.42, 2.71, 0.13], [7.44, 12.95, 9.9], [5.26, 13.5, 3.73], [9.82, 7.92, 13.01], [12.53, 6.62, 6.93], [2.09, 10.94, 11.88], [5.39, 11.79, 9.84], [12.54, 11.63, 13.34], [2.91, 0.31, 10.76], [12.34, 2.66, 4.17], [7.55, 3.31, 13.15], [9.24, 1.62, 2.97], [13.67, 14.05, 9.48], [12.49, 3.19, 9.2], [12.55, 9.75, 0.5], [3.81, 12.49, 11.42], [8.28, 5.39, 14.0], [0.55, 7.99, 9.58], [4.17, 9.59, 4.53], [4.16, 1.94, 11.88], [4.74, 0.76, 13.77], [4.96, 12.71, 13.45]], "Te": [[5.68, 9.33, 10.25], [2.45, 7.08, 10.98], [0.26, 4.53, 1.49], [6.57, 8.19, 2.11], [13.74, 7.93, 13.56], [10.0, 9.55, 0.68], [13.41, 10.38, 2.8], [6.74, 5.24, 7.88], [3.77, 2.13, 7.02], [10.8, 5.73, 13.76], [12.63, 6.32, 4.29], [7.43, 7.29, 12.56], [6.97, 11.11, 13.32], [7.3, 12.58, 2.42], [12.43, 10.84, 6.82], [6.22, 9.49, 6.16], [4.66, 5.37, 13.25], [12.66, 0.16, 4.32], [9.78, 2.36, 12.52], [7.12, 1.15, 9.59], [3.25, 9.46, 13.73], [12.45, 7.26, 10.1], [0.05, 2.69, 7.5], [0.8, 6.8, 7.34], [9.66, 1.37, 6.72], [11.46, 0.92, 9.88], [11.6, 13.49, 0.53], [11.13, 3.0, 1.95], [9.0, 11.99, 8.14], [10.12, 8.54, 4.53], [4.35, 5.84, 4.96]]}}, "density": {"method": "The volume that VASP's r²SCAN+rVV10 gave after the learned potential's quench.", "known_error": "It was about 4% under the measured density in 32 chalcogenide glasses and films.", "g_per_cm3": 4.98}, "thermal_conductivity": {"method": "Calculated by the harmonic theory of Allen and Feldman, in r²SCAN+rVV10 without spin, by our plane-wave PAW DFT code. That relaxed the cell's atoms again at its volume, to 0.003 eV/Å, and found its force constants by perturbation theory, at 300 eV and Γ. They were interpolated to 4×4×4 wavevectors. The long-ranged forces of the Born charges are left out in this cell, where the filled and empty levels at that k-point, which may be a defect's, lie within 0.5 eV, and the levels there are smeared by 0.05 eV. A mode's diffusivity sums its couplings to the others by the heat flux, and we gave that sum's delta function a Gaussian's standard deviation of 0.42 meV, which is four spacings of the lower half of the modes. The modes have Bose–Einstein statistics, and the structure is frozen at every temperature. Anharmonicity, the long free paths of sound waves, any electrons' heat and a film's interfaces are left out.", "known_error": "It usually reads low, and it failed its check on changes. For about 35 chalcogenide glasses and films at room temperature, it gave a median of about 0.75 of the measured value, and 0.6 to 1.15 for eight in ten. Most bulk selenides read about 0.7, as did Ge₂Sb₂Te₅, the best-measured film, while one laboratory's films and two Te-rich glasses mostly read high. It followed the changes among bulk Ge–Ga–Se glasses, but among like tellurides it did worse than assuming none. Other temperatures are unchecked, and many such glasses soften or crystallise below 600 K.", "at_300_k_w_per_m_k": 0.173, "along_x_y_and_z_at_300_k_w_per_m_k": [0.168, 0.167, 0.184], "by_temperature_w_per_m_k": {"100 K": 0.157, "150 K": 0.166, "200 K": 0.17, "250 K": 0.172, "300 K": 0.173, "400 K": 0.174, "500 K": 0.175, "600 K": 0.175}}, "run_times": ["r²SCAN+rVV10 relaxation, perturbation theory and Allen–Feldman sums in our DFT code (100 atoms): 853 s on 16 vCPUs (AMD EPYC)."]}